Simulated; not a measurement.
{"formula": "FeAl3", "space_group": "Cmcm", "property": "magnetic ordering temperature, exchange couplings and magnons", "method": {"name": "r²SCAN linear response, with a classical Monte Carlo", "program": "The DFT code and UppASD 6.0.2"}, "notes": ["The spins are turned slightly, with all the electrons free to relax, and the energy is mapped on E = −Σ J e·e over pairs of unit vectors, so a positive J favours parallel spins.", "The Curie–Weiss temperature is much rougher than an ordering temperature, and can have the wrong sign where couplings compete.", "A coupling's neighbours are the number of such pairs that an atom of its first site has, on average.", "The remaining notes are on the crystal's structure and ground state.", "The crystal's structure is within 0.1 Å of space group P6_3/mmc.", "r²SCAN puts the magnetic metals Cr, Fe and Co too low in energy beside many of their compounds, so one that has been made can seem unstable, most of all where that element is among its competing phases.", "r²SCAN can give a metal moments that are too large, or that the real one lacks, and can choose the wrong order."], "caution": "Some of these results are doubtful; see the notes after them.", "values": {"neel_temperature_K": 209, "mean_field_temperature_K": 302, "curie_weiss_temperature_K": -430, "model_keeps_the_order": true, "magnon_bandwidth_meV": 415, "fastest_magnon_speed_km_per_s": 170, "slowest_magnon_speed_km_per_s": 69, "mean_spins_with_what_they_induce_μB": {"Fe": 0.66}, "chief_couplings": [{"pair": "Fe–Fe", "distance_Å": 4.1, "neighbours": 4, "spins": "opposed", "J_meV": -16.0}, {"pair": "Fe–Fe", "distance_Å": 4.13, "neighbours": 2, "spins": "parallel", "J_meV": -14.0}, {"pair": "Fe–Fe", "distance_Å": 4.5, "neighbours": 2, "spins": "parallel", "J_meV": -7.5}, {"pair": "Fe–Fe", "distance_Å": 4.53, "neighbours": 4, "spins": "opposed", "J_meV": -9.1}, {"pair": "Fe–Fe", "distance_Å": 7.07, "neighbours": 2, "spins": "parallel", "J_meV": 2.0}, {"pair": "Fe–Fe", "distance_Å": 7.31, "neighbours": 4, "spins": "opposed", "J_meV": 1.1}, {"pair": "Fe–Fe", "distance_Å": 8.19, "neighbours": 4, "spins": "parallel", "J_meV": 2.7}]}, "structure": {"cell": {"a": 4.135, "b": 7.071, "c": 7.699}, "sites": [["Fe", "4c", 0, 0.1645, 0.25], ["Al", "4c", 0, 0.4995, 0.25], ["Al", "8f", 0, 0.1669, 0.5771]], "relaxed_in": "r²SCAN", "starting_structure": "a calculated one from the Alexandria database"}, "ground_state": {"method": "r²SCAN", "program": "dft", "energy_above_hull_meV_per_atom": 28, "magnetic_order": "antiferromagnetic"}, "notes_on_the_results": {"notes": ["The state that began with all its spins parallel has lost its moments, and lies 17 meV per spin above this order in r²SCAN, which is far less than parallel spins do in the model. So its spins don't follow the model, and none of these values can be relied on.", "In this calculation it is a metal.", "All of one atom's couplings add up to: Fe +78.1 meV. In such a sum each counts as positive where it favours this order. The model fades them out between 12 and 24 Å, and each sum is of the faded ones, though the chief couplings are given whole. In the model, parallel spins lie 95 meV per spin above this order, with the structure held.", "In the model this order is stable against every small turn, so no spiral, canting or other order lies lower.", "Moments this small change their size as they turn, which the model leaves out, so the temperatures may be wrong by a factor of two or more. Couplings that oppose this order cancel 46% of those that favour it. The Monte Carlo's figure is sensitive to errors in that share.", "The magnons are from linear spin-wave theory without anisotropy. The higher magnons would be broadened by the electrons' spin flips. The model holds these small moments at a fixed size, so its magnons may be far off.", "The response is on a k-mesh of 432 points, with a smearing of 0.1 eV.", "A metal's distant couplings converge slowly. In our test on 142 metals of up to 16 atoms, by the force theorem, a k-mesh 1.5 times as fine, with the couplings faded out by 36 Å, changed the mean-field temperature by a median 1%. It changed those stiffnesses and magnon speeds that we would give as values by a median 3%, and one in ten by over 14%, and it reversed the order's stability against small turns in 9 of the metals.", "The remaining notes are on the crystal's structure and ground state.", "The crystal's relaxation moved far from the starting structure.", "The crystal's relaxation began in space group Pnma with 16 atoms in the primitive cell, and ended within 0.03 Å of the higher symmetry of space group Cmcm.", "Another structure of this formula, one built by analogy with a form of FeGa₃, in space group P4_2/mnm, lies 9 meV per atom below the crystal."]}, "run_times": {"this_property": ["r²SCAN single point (16 atoms, 72 k-points, spin-polarised, light settings): 20 s on 4 vCPUs (AMD EPYC).", "r²SCAN single point with exchange couplings (16 atoms, 432 k-points, spin-polarised): 20 min on 8 vCPUs (Intel Xeon).", "UppASD, classical Heisenberg Monte Carlo temperature scan with the model's ground state and spin waves (4 spins and 2,040 couplings per cell, supercells of some thousands of spins): 6.1 min on 2 vCPUs (AMD EPYC).", "Together these used 3.0 vCPU-hours."]}}